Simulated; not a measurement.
{"formula": "La3Rh2", "space_group": "R-3", "property": "orbital make-up of the electronic states", "method": {"name": "r²SCAN, with Löwdin's projections of the states", "program": "our DFT code", "known_error": "In our tests on 61 crystals, our DFT code and VASP agreed within 0.05 eV on a centre and 1 point on a share nine times in ten, but another choice of orbitals often changes a share by 10 to 60% of itself, and typically moves a centre by 0.1 eV, or by 0.3 for an early metal's d and 0.7 for a metal's p."}, "notes": ["Our DFT code projects the states on free atoms' orbitals, made orthogonal by Löwdin's method, and our own script averages over energy, so counts and shares are approximate.", "A shell's centre is the mean energy of the middle 80% of its filled states, over all its element's atoms, and its marks are the means around their 10% and 90% points. Its count includes its share of the bonds, so a formally empty shell has one too.", "Energies are from the Fermi level, and states are counted down to −12 eV, or −17 for La 5d. A shell may have gaps between its marks, so its centre is a mean and needn't be a level. Weight in a distant band can pull a mark far out, and the centre too.", "Densities of states are of both spins, and are converged to about 5%, except beside narrow peaks and in dips. Those at the Fermi level are averaged over about 0.1 eV, so beside a steep edge they take in its tail.", "The rest of the states lies in shells that aren't named, such as most elements' outer s, or in no orbital, as between the atoms. Most metals' empty p shells aren't projected on, so their neighbours' counts and shares take in part of that weight.", "The d shell of La is wide enough to take in part of the neighbours' states, so its weight in the filled states and at the Fermi level can be too high.", "The f shell of La is empty in the free atom, so its count is mixed in from other states, and its weight in the filled states and at the Fermi level depends much on the projection."], "caution": "The crystal's structure or ground state is in some doubt; see the notes after the results.", "values": {"filled_shells": {"La 5d": {"electrons_per_atom": 2.1, "centre_eV": -2.04, "lower_mark_eV": -3.3, "upper_mark_eV": -0.3}, "La 4f": {"electrons_per_atom": 0.2, "centre_eV": -1.88, "lower_mark_eV": -3.0, "upper_mark_eV": -0.3}, "Rh 4d": {"electrons_per_atom": 8.4, "centre_eV": -2.43, "lower_mark_eV": -3.2, "upper_mark_eV": -1.6}}, "states_at_the_fermi_level_per_eV_per_atom": 0.65, "mean_states_per_eV_per_atom_in_ranges_from_the_fermi_level": {"−1.5 to 0 eV": 0.63, "−0.3 to 0 eV": 0.65, "0 to 0.3 eV": 0.85, "0 to 1.5 eV": 1.16}, "shares_at_the_fermi_level_percent": {"La 5d": 65, "Rh 4d": 12, "La 4f": 6, "the rest": 16}, "states_at_the_fermi_level_per_eV_per_atom_of_its_element": {"La 5d": 0.71, "La 4f": 0.069, "Rh 4d": 0.2}}, "structure": {"cell": {"a": 8.961, "c": 17.165}, "sites": [["La", "3a", 0, 0, 0], ["La", "6c", 0, 0, 0.2023], ["La", "18f", 0.0186, 0.2647, 0.593], ["Rh", "18f", 0.0196, 0.6141, 0.5709]], "relaxed_in": "r²SCAN", "starting_structure": "a calculated one from the Materials Project"}, "ground_state": {"method": "r²SCAN", "program": "our DFT code", "energy_above_hull_meV_per_atom": 18, "magnetic_order": "ferromagnetic", "kind_of_order_is_decided_in_this_method": false}, "notes_on_the_results": {"notes": ["Within 1.5 eV of the Fermi level the density of states, per eV and atom and averaged over about 0.1 eV, is highest (1.84) at +1.35 eV. Within 1.5 eV of the Fermi level it is lowest (0.41) at −0.95 eV.", "The remaining notes are on the crystal's structure and ground state.", "The magnetic order is undecided, since the lowest states are too close to rank with confidence. DFT often gives a metal weak moments that the real one lacks, so this one's may not be real."]}, "run_times": {"this_property": ["Our DFT code, r²SCAN single point with density of states (15 atoms, 5×5×5 k-mesh, 10×10×10 k-mesh for the density of states, spin-polarised): 3.0 min on 16 vCPUs (Intel Xeon)."]}}